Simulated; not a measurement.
{"series": "A radical breaks one of a surface atom's bonds (the surface: Si₀.₅Ge₀.₅(100)-(2×1), with one Cl on each dimer atom; the site: 2; the bond: to *Si (a back bond); the atom's end groups: Cl₃; the atom's bonds to the solid: 1; the atom that the radical attacks: the reacting one; the earlier steps: 2 × Cl₂)", "what_changes": "the etchant", "about": "These values are gathered from the members' own records, and the series may have further members that aren't given here. A pair of members is compared in the methods that have both. The methods disagree on it if two put it in opposite orders, each by more than any stated margin, and it's otherwise too close to tell if one is within that margin. Signs are counted likewise. A percentage is null where the mean size is within the margin. Agreement between methods doesn't show that they're right.", "quantities": [{"quantity": "the adsorption energy, in eV", "methods_and_checks": [{"for": ["Cl"], "about": "Plane-wave PAW DFT on slabs in the DFT code, with no zero-point terms. A learned potential proposed the structures, r²SCAN+rVV10 converged them, and any other method is a single point on those. For five abstractions of H from silanes and germane by H or Br atoms in the gas, whose measured activation energies are 0.03 to 0.22 eV, r²SCAN+rVV10 and HSE06-D3(BJ) gave no barrier, and CCSD(T) on r²SCAN+rVV10's paths was 67% too low, so all missed our mark. The highest step of one atom's removal didn't predict the measured activation energies of eight whole etches of Si and SiO₂, and missed our mark. Three of those, all by halogens or their atoms, had a stage for which no path to a stable product was found, and the other five were off by 0.8 eV on average (about 80%). RPBE has no dispersion term, so can put a state that dispersion binds, as it does a large adsorbed molecule, far too high. The methods' agreement is therefore also counted without it. A value “on a cluster” is a hybrid's on the slab, corrected to the named method on a cluster that is cut from it, and so isn't independent of that hybrid's."}, {"for": ["H"], "about": "Plane-wave PAW DFT on slabs in the DFT code, with no zero-point terms. A learned potential proposed the structures, r²SCAN+rVV10 converged them, and any other method is a single point on those. For five abstractions of H from silanes and germane by H or Br atoms in the gas, whose measured activation energies are 0.03 to 0.22 eV, r²SCAN+rVV10 and HSE06-D3(BJ) gave no barrier, and CCSD(T) on r²SCAN+rVV10's paths was 67% too low, so all missed our mark. The highest step of one atom's removal didn't predict the measured activation energies of eight whole etches of Si and SiO₂, and missed our mark. Three of those, all by halogens or their atoms, had a stage for which no path to a stable product was found, and the other five were off by 0.8 eV on average (about 80%). RPBE has no dispersion term, so can put a state that dispersion binds, as it does a large adsorbed molecule, far too high. The methods' agreement is therefore also counted without it."}], "members": [{"member": "Cl", "note": "Its own record lists a doubt. Earlier steps left its group in a pit, and the value includes the relief of any strain there. Its layer is crowded, and the value includes that strain or its relief.", "r²SCAN+rVV10": -0.37, "CCSD(T) on a cluster": -0.12, "HSE06-D3(BJ)": -0.29, "rev-vdW-DF2": -0.46, "RPBE": -0.12, "ωB97M-V on a cluster": -0.2}, {"member": "H", "note": "Its own record lists a doubt. A search for the etchant's first reaction there has a record of its own. Earlier steps left its group in a pit, and the value includes the relief of any strain there. Its layer is crowded, and the value includes that strain or its relief.", "r²SCAN+rVV10": -0.08, "HSE06-D3(BJ)": -0.02, "rev-vdW-DF2": -0.08, "RPBE": 0.07}], "agreement": {"margin": 0.03, "all methods but CCSD(T) on a cluster and RPBE and ωB97M-V on a cluster": {"on_each_member's_sign": {"agree": 1, "disagree": 0, "too_close_to_tell": 1}, "on_each_pair's_order": {"agree": 1, "disagree": 0}}, "all methods": {"on_each_member's_sign": {"agree": 1, "disagree": 1}, "on_each_pair's_order": {"agree": 1, "disagree": 0}}, "HSE06-D3(BJ) against r²SCAN+rVV10": {"on_each_member's_sign": {"agree": 1, "disagree": 0, "too_close_to_tell": 1}, "on_each_pair's_order": {"agree": 1, "disagree": 0}, "mean_difference": 0.07, "mean_absolute_difference_as_percent_of_the_mean_size": 31.1, "mean_absolute_difference_in_changes_between_members_as_percent_of_their_mean_size": 6.9}, "rev-vdW-DF2 against r²SCAN+rVV10": {"on_each_member's_sign": {"agree": 2, "disagree": 0}, "on_each_pair's_order": {"agree": 1, "disagree": 0}, "mean_difference": -0.045, "mean_absolute_difference_as_percent_of_the_mean_size": 20.0, "mean_absolute_difference_in_changes_between_members_as_percent_of_their_mean_size": 31.0}, "RPBE against r²SCAN+rVV10": {"on_each_member's_sign": {"agree": 1, "disagree": 1}, "on_each_pair's_order": {"agree": 1, "disagree": 0}, "mean_difference": 0.2, "mean_absolute_difference_as_percent_of_the_mean_size": 88.9, "mean_absolute_difference_in_changes_between_members_as_percent_of_their_mean_size": 34.5}}}, {"quantity": "the reaction energy, in eV", "methods_and_checks": [{"for": ["Cl"], "about": "Plane-wave PAW DFT on slabs in the DFT code, with no zero-point terms. A learned potential proposed the structures, r²SCAN+rVV10 converged them, and any other method is a single point on those. For five abstractions of H from silanes and germane by H or Br atoms in the gas, whose measured activation energies are 0.03 to 0.22 eV, r²SCAN+rVV10 and HSE06-D3(BJ) gave no barrier, and CCSD(T) on r²SCAN+rVV10's paths was 67% too low, so all missed our mark. The highest step of one atom's removal didn't predict the measured activation energies of eight whole etches of Si and SiO₂, and missed our mark. Three of those, all by halogens or their atoms, had a stage for which no path to a stable product was found, and the other five were off by 0.8 eV on average (about 80%). RPBE has no dispersion term, so can put a state that dispersion binds, as it does a large adsorbed molecule, far too high. The methods' agreement is therefore also counted without it. A value “on a cluster” is a hybrid's on the slab, corrected to the named method on a cluster that is cut from it, and so isn't independent of that hybrid's."}, {"for": ["H"], "about": "Plane-wave PAW DFT on slabs in the DFT code, with no zero-point terms. A learned potential proposed the structures, r²SCAN+rVV10 converged them, and any other method is a single point on those. For five abstractions of H from silanes and germane by H or Br atoms in the gas, whose measured activation energies are 0.03 to 0.22 eV, r²SCAN+rVV10 and HSE06-D3(BJ) gave no barrier, and CCSD(T) on r²SCAN+rVV10's paths was 67% too low, so all missed our mark. The highest step of one atom's removal didn't predict the measured activation energies of eight whole etches of Si and SiO₂, and missed our mark. Three of those, all by halogens or their atoms, had a stage for which no path to a stable product was found, and the other five were off by 0.8 eV on average (about 80%). RPBE has no dispersion term, so can put a state that dispersion binds, as it does a large adsorbed molecule, far too high. The methods' agreement is therefore also counted without it."}], "members": [{"member": "Cl", "note": "Its own record lists a doubt. Earlier steps left its group in a pit, and the value includes the relief of any strain there. Its layer is crowded, and the value includes that strain or its relief.", "r²SCAN+rVV10": -3.32, "HSE06-D3(BJ)": -3.14, "rev-vdW-DF2": -3.19, "RPBE": -4.85}, {"member": "H", "note": "Its own record lists a doubt. A search for the etchant's first reaction there has a record of its own. Earlier steps left its group in a pit, and the value includes the relief of any strain there. Its layer is crowded, and the value includes that strain or its relief. It's to the lowest product found.", "r²SCAN+rVV10": -2.93, "HSE06-D3(BJ)": -2.74, "rev-vdW-DF2": -2.92, "RPBE": -4.64}], "agreement": {"margin": 0.03, "all methods but RPBE": {"on_each_member's_sign": {"agree": 2, "disagree": 0}, "on_each_pair's_order": {"agree": 1, "disagree": 0}}, "all methods": {"on_each_member's_sign": {"agree": 2, "disagree": 0}, "on_each_pair's_order": {"agree": 1, "disagree": 0}}, "HSE06-D3(BJ) against r²SCAN+rVV10": {"on_each_member's_sign": {"agree": 2, "disagree": 0}, "on_each_pair's_order": {"agree": 1, "disagree": 0}, "mean_difference": 0.185, "mean_absolute_difference_as_percent_of_the_mean_size": 5.9, "mean_absolute_difference_in_changes_between_members_as_percent_of_their_mean_size": 2.6}, "rev-vdW-DF2 against r²SCAN+rVV10": {"on_each_member's_sign": {"agree": 2, "disagree": 0}, "on_each_pair's_order": {"agree": 1, "disagree": 0}, "mean_difference": 0.07, "mean_absolute_difference_as_percent_of_the_mean_size": 2.2, "mean_absolute_difference_in_changes_between_members_as_percent_of_their_mean_size": 30.8}, "RPBE against r²SCAN+rVV10": {"on_each_member's_sign": {"agree": 2, "disagree": 0}, "on_each_pair's_order": {"agree": 1, "disagree": 0}, "mean_difference": -1.62, "mean_absolute_difference_as_percent_of_the_mean_size": 51.8, "mean_absolute_difference_in_changes_between_members_as_percent_of_their_mean_size": 46.2}}}]}